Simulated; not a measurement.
{"formula": "ZrZn16", "space_group": "Cmcm", "property": "electric field gradients and quadrupole couplings", "method": {"name": "r²SCAN", "program": "dft", "known_error": "In our tests on 74 crystals, 83 quadrupole couplings of various elements lay typically 10% from the measured ones, and within 25% four times in five, though small ones can be far off."}, "notes": ["The gradients are for atoms at rest. Vzz is the tensor's principal value of largest size. A coupling is the size of eQVzz/h, for the isotope's tabulated quadrupole moment Q (Stone, IAEA, INDC(NDS)-0833, 2021). A site's number counts its element's sites in the structure's order."], "caution": "Some of these results are doubtful; see the notes after them.", "structure": {"cell": {"a": 7.622, "b": 11.396, "c": 11.681}, "sites": [["Zr", "4c", 0, 0.0468, 0.25], ["Zn", "4a", 0, 0, 0], ["Zn", "4c", 0, 0.2924, 0.25], ["Zn", "8f", 0, 0.1778, 0.6385], ["Zn", "8f", 0, 0.3788, 0.5314], ["Zn", "8g", 0.163, 0.646, 0.25], ["Zn", "16h", 0.1692, 0.1864, 0.0686], ["Zn", "16h", 0.1982, 0.4475, 0.1343]], "relaxed_in": "r²SCAN", "starting_structure": "a calculated one from the Materials Project"}, "values": {"sites": {"Zr": {"Vzz_1e21_V_per_m2": null}, "Zn1": {"Vzz_1e21_V_per_m2": -5.49, "asymmetry": 0.77, "Vzz_axis": "at 68° to its shortest bond (to Zn)", "isotope": "67Zn", "quadrupole_coupling_size_MHz": 16.2, "highest_NQR_line_MHz": 4.45}, "Zn2": {"Vzz_1e21_V_per_m2": -4.61, "asymmetry": 0.52, "Vzz_axis": "along b (towards a neighbouring Zr)", "isotope": "67Zn", "quadrupole_coupling_size_MHz": 13.6, "highest_NQR_line_MHz": 3.89}, "Zn3": {"Vzz_1e21_V_per_m2": 4.05, "asymmetry": 0.64, "Vzz_axis": "along a", "isotope": "67Zn", "quadrupole_coupling_size_MHz": 11.9, "highest_NQR_line_MHz": 3.35}, "Zn4": {"Vzz_1e21_V_per_m2": 1.54, "asymmetry": 0.1, "Vzz_axis": "at 66° to its shortest bond (to Zn)", "isotope": "67Zn", "quadrupole_coupling_size_MHz": 4.56, "highest_NQR_line_MHz": 1.36}, "Zn5": {"Vzz_1e21_V_per_m2": -4.51, "asymmetry": 0.79, "Vzz_axis": "at 20° to its shortest bond (to Zn)", "isotope": "67Zn", "quadrupole_coupling_size_MHz": 13.3, "highest_NQR_line_MHz": 3.65}, "Zn6": {"Vzz_1e21_V_per_m2": -4.29, "asymmetry": 0.77, "Vzz_axis": "towards a neighbouring Zn", "isotope": "67Zn", "quadrupole_coupling_size_MHz": 12.7, "highest_NQR_line_MHz": 3.47}, "Zn7": {"Vzz_1e21_V_per_m2": -3.9, "asymmetry": 0.45, "Vzz_axis": "at 13° to its shortest bond (to Zn)", "isotope": "67Zn", "quadrupole_coupling_size_MHz": 11.5, "highest_NQR_line_MHz": 3.33}}}, "ground_state": {"method": "r²SCAN", "program": "dft", "energy_above_hull_meV_per_atom": 22, "magnetic_order": "none"}, "notes_on_the_results": {"notes": ["In 10²¹ V/m², Vzz comes out as −0.34 (asymmetry 0.31) at Zr. That isn't given as a value, since it changes much with the k-points.", "At Zn4, a coarser mesh of k-points changes the gradient by 9%."]}, "run_times": {"this_property": ["r²SCAN single point with electric field gradients, 2 runs (34 atoms): 14 s (108 k-points) and 62 s (240 k-points) on 16 vCPUs."]}}